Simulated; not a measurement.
{"formula": "C12H32Cl2MgN4O6", "space_group": "P-1", "property": "Bader charges", "method": {"name": "r²SCAN+rVV10, with Bader's analysis of the density", "program": "our DFT code", "known_error": "In our tests on over 100 crystals, our DFT code's and VASP's mean charges of an element differed by 0.01 e in the median, and by about 0.3 e at most, in perchlorates, where our DFT code's match a calculation with all the electrons."}, "notes": ["Sites are numbered by element in the order of the structure's list, and are given only where an element's atoms differ by 0.05 e or more.", "A Bader charge is not an oxidation state: in a salt it's usually smaller, and in an alloy it also counts how the atoms share the space.", "Our own script averages the atoms' charges, and gives any maximum of the density on a bond between two like atoms of a non-metal or metalloid to those atoms.", "The remaining notes are on the crystal's structure and ground state.", "In a crystal of molecules, the gap in r²SCAN+rVV10 was typically 35 to 45% narrower than by G₀W₀ in our tests."], "structure": {"cell": {"a": 7.847, "b": 7.966, "c": 8.748, "alpha": 90.56, "beta": 90.47, "gamma": 111.9}, "sites": [["N", "2i", 0.1028, 0.2206, 0.5593], ["N", "2i", 0.4664, 0.7589, 0.8022], ["H", "2i", 0.0453, 0.8174, 0.6474], ["H", "2i", 0.0648, 0.3571, 0.0861], ["H", "2i", 0.096, 0.8265, 0.2799], ["H", "2i", 0.076, 0.4106, 0.4062], ["H", "2i", 0.1088, 0.7174, 0.0216], ["H", "2i", 0.1271, 0.7202, 0.4936], ["H", "2i", 0.1953, 0.5709, 0.8134], ["H", "2i", 0.2631, 0.1075, 0.4351], ["H", "2i", 0.3125, 0.5666, 0.6415], ["H", "2i", 0.3092, 0.9196, 0.789], ["H", "2i", 0.3489, 0.3466, 0.447], ["H", "2i", 0.362, 0.2187, 0.6108], ["H", "2i", 0.3783, 0.354, 0.0804], ["H", "2i", 0.3691, 0.4771, 0.8115], ["H", "2i", 0.4282, 0.9091, 0.6195], ["H", "2i", 0.4495, 0.961, 0.219], ["Mg", "1a", 0, 0, 0], ["C", "2i", -0.005, 0.2768, 0.4498], ["C", "2i", 0.0365, 0.1623, 0.6963], ["C", "2i", 0.28, 0.2229, 0.5109], ["C", "2i", 0.3276, 0.5831, 0.7659], ["C", "2i", 0.3827, 0.2255, 0.12], ["C", "2i", 0.4374, 0.9165, 0.7447], ["O", "2i", 0.0303, 0.7554, 0.9531], ["O", "2i", 0.1164, 0.102, 0.7919], ["O", "2i", 0.2529, 0.0787, 0.0972], ["Cl", "2i", 0.2567, 0.6061, 0.1741]], "relaxed_in": "r²SCAN+rVV10", "starting_structure": "a measured one from the Crystallography Open Database"}, "values": {"mean_charges_e": {"N": -1.32, "H": 0.14, "Mg": 1.78, "C": 0.71, "O": -1.3, "Cl": -0.78}, "charges_of_unlike_sites_e": {"H1": 0.07, "H2": 0.61, "H3": 0.12, "H4": 0.08, "H5": 0.61, "H6": 0.04, "H7": 0.06, "H8": 0.04, "H9": 0.02, "H10": 0.09, "H11": 0.05, "H12": 0.09, "H13": 0.11, "H14": 0.07, "H15": 0.01, "H16": 0.11, "C1": 0.31, "C2": 1.49, "C3": 0.32, "C4": 0.34, "C5": 1.51, "C6": 0.3}, "mean_basin_volumes_Å3": {"N": 11.0, "H": 5.7, "Mg": 4.6, "C": 8.4, "O": 16.5, "Cl": 36.2}}, "ground_state": {"method": "r²SCAN+rVV10", "program": "our DFT code", "energy_above_hull_meV_per_atom": 122, "magnetic_order": "none"}, "run_times": {"this_property": ["Our DFT code, r²SCAN+rVV10 single point with Bader charges (57 atoms, 90 k-points): 22 s on 16 vCPUs (AMD EPYC)."]}}